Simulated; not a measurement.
{"material": "amorphous SiO₂/largely crystalline HfO₂ with an oxide layer of 75% In and 25% La", "family": "dipole layers between amorphous silica and largely crystalline hafnia", "design": {"dopant": "La", "codopant": "In", "share": 75}, "added_cations_1e14_per_cm2": {"In": 5.44, "La": 1.81}, "method": "Learned potentials made this structure. NEP89 quenched the two films, and PET-MAD relaxed them, and then, with every mass set to 25 u, melted the middle of the stack at 5000 K, held it at 3200 K for 4.5 ps, cooled it to 1400 K in 9 ps and then to 100 K, and relaxed it. r²SCAN at 500 eV (PAW, Γ point, dipole correction) then relaxed it for up to 12 steps, towards 0.12 eV/Å. Atoms tagged 0 stayed where the potentials put them, and those tagged 2 moved as one body. The undoped stacks' and crystalline oxides' values were calculated beforehand in the DFT code, with the same PAW files. A threshold shift is the vacuum step of a blank, which is the same stack with a layer of HfO₂, less this stack's.", "check_against_measurements": "This method missed its check: for six elements, differences between mean shifts were 0.32 V off, where 0.25 was allowed and predicting no change gives 0.44. That supports a large change's direction, and not its size. The other quantities are unchecked. No measured shift was compared for In.", "limits": "There is no silicon channel, gate metal or fixed charge, and the layer was put at the interface by hand. The potentials have no explicit long-range electrostatics. PET-MAD's energies favour large dipoles more than r²SCAN's do, so it probably exaggerates differences between layers. The slab's free faces can set its gap. The melt's height is fixed by an assumed volume for each oxide, which the added thickness mostly repeats.", "note": "This is one small glass. Its step scatters from glass to glass by 0.6 to 1.2 V, depending on the layer, so only the mean of many is a prediction. A state's shares are as the DFT code divides it among the atoms, and another division would give other shares.", "zero_of_the_shifts": "The blank only adds HfO₂ to HfO₂, which should shift nothing, yet its vacuum step lies 0.26 ± 0.05 V from that of the stack with no layer, for an unknown cause. So the zero of these shifts is unsure by about that much, and those from the blank were mostly more negative than the measured ones. This layer's mean shift is negative from the blank and positive from the stack with no layer, so the calculation doesn't show which way it moves a threshold.", "threshold_shift_of_all_cells_V": {"mean": -0.252, "standard_error": 0.069, "cells": 127, "mean_from_the_stack_with_no_layer": 0.016}, "r2SCAN": {"vacuum_step_hafnia_less_silica_eV": -1.066, "slab_gap_eV": 2.602, "highest_filled_state_shares": {"O": 0.91, "Si": 0.01, "Hf": 0.0, "In": 0.02, "La": 0.06}, "lowest_empty_state_shares": {"O": 0.57, "Si": 0.02, "Hf": 0.03, "In": 0.35, "La": 0.02}, "threshold_shift_V": -0.454, "largest_force_left_eV_per_angstrom": 0.078, "dopants": {"In": {"effective_coordination_number": 3.99, "oxygen_bond_angstrom": 2.079, "share_of_its_oxygens_on_Si": 0.17, "share_of_its_oxygens_on_Hf": 0.5}, "La": {"effective_coordination_number": 3.86, "oxygen_bond_angstrom": 2.354, "share_of_its_oxygens_on_Si": 0.14, "share_of_its_oxygens_on_Hf": 0.29}}, "Si_O_Si_bridges": 47, "oxygens_on_one_Si": 3, "O_O_bonds": 0}, "structure_from_the_learned_potentials": {"cell_angstrom": [10.5, 10.5, 29.0], "elements": "O Si O Si O O O Si O O Si Si O O Si Si O Si O Si O O O O O O Si O O Si Si O Si O O O O O O O O O Si O Si Si Si Si O O O O O O O O Si Si O O O O Si Si O O Si O O O O Si O O Hf O Hf O O O O O O O Hf Hf O Hf O O O O O O O O O O O Hf O Hf O O O Hf Hf O Hf O Hf O O O O Hf O O O O O Hf Hf Hf O Hf O Hf O O O O O Hf Hf O Hf Hf Hf O Hf O Hf O O O O O O O O O In In In O La In O La In In O O", "tags": "10011010111001110001011000111001110010000001100101111000100010110011111012112111111111122212211122222221211122212221212122211111222121122221112211111111111111111111", "positions_angstrom": [[6.059, 1.354, 12.033], [8.084, 5.656, 6.459], [2.458, 1.23, 7.656], [0.712, 1.73, 11.702], [3.994, 5.765, 9.677], [4.621, 7.228, 5.364], [2.533, 3.366, 9.644], [8.967, 0.831, 7.044], [6.722, 6.831, 12.414], [5.75, 8.028, 10.229], [3.478, 4.418, 10.463], [7.81, 8.662, 6.661], [7.625, 8.585, 8.294], [8.376, 6.796, 10.411], [2.532, 6.741, 11.978], [6.567, 9.15, 9.384], [8.011, 5.58, 8.088], [2.859, 3.557, 5.626], [8.404, 7.239, 6.132], [8.305, 6.721, 12.02], [5.014, 1.647, 7.102], [10.135, 9.399, 14.35], [9.867, 2.679, 11.826], [6.356, 9.006, 6.029], [0.539, 3.223, 7.824], [4.599, 8.04, 7.828], [6.025, 2.678, 11.074], [9.334, 4.41, 9.99], [8.147, 8.63, 16.441], [5.016, 5.669, 5.778], [3.93, 6.607, 8.254], [7.306, 10.063, 10.507], [1.248, 7.392, 9.098], [2.712, 5.082, 11.785], [9.648, 1.973, 6.095], [4.716, 5.544, 7.356], [0.914, 1.024, 10.231], [10.43, 6.488, 8.812], [6.643, 5.344, 5.694], [5.637, 10.237, 8.618], [2.336, 6.854, 8.012], [2.965, 3.714, 7.238], [6.07, 1.26, 8.249], [7.346, 3.506, 11.528], [5.547, 7.829, 11.842], [10.417, 3.417, 6.305], [4.815, 8.59, 6.298], [9.646, 9.583, 12.613], [9.85, 0.458, 8.338], [9.9, 9.552, 10.92], [8.215, 10.389, 12.884], [1.98, 2.466, 12.247], [1.818, 7.233, 10.601], [3.967, 4.629, 5.032], [7.546, 1.38, 7.602], [0.984, 8.976, 8.903], [6.841, 10.434, 12.016], [3.644, 0.997, 6.513], [3.87, 9.921, 6.083], [9.304, 4.615, 6.074], [4.717, 3.609, 11.103], [1.226, 3.705, 5.323], [9.044, 5.838, 9.288], [8.91, 3.914, 11.459], [8.76, 9.914, 6.256], [3.258, 1.998, 5.267], [0.125, 10.216, 9.588], [5.808, 9.287, 12.538], [6.091, 2.216, 9.531], [8.979, 5.258, 12.456], [0.369, 0.428, 12.705], [2.073, 2.758, 8.19], [1.473, 2.369, 20.322], [3.239, 9.063, 22.147], [8.557, 3.712, 18.717], [1.54, 7.439, 16.383], [1.486, 7.949, 22.432], [10.176, 7.747, 18.333], [1.476, 7.65, 20.219], [9.901, 10.253, 17.841], [1.563, 10.396, 19.464], [8.088, 1.814, 15.459], [3.995, 0.107, 18.065], [4.981, 2.408, 20.178], [3.263, 1.051, 19.832], [3.174, 6.421, 19.801], [6.877, 2.441, 18.42], [10.237, 0.036, 23.535], [8.486, 4.134, 23.961], [4.984, 4.133, 23.968], [1.869, 10.228, 16.497], [8.488, 1.328, 23.91], [1.489, 9.388, 23.959], [4.984, 7.64, 20.333], [10.27, 2.48, 18.343], [1.493, 5.136, 20.214], [10.236, 9.064, 22.146], [8.485, 9.386, 23.961], [4.986, 6.576, 23.911], [3.238, 5.283, 23.537], [10.234, 1.286, 21.95], [3.239, 0.033, 23.538], [1.484, 6.577, 23.904], [10.252, 4.966, 18.286], [1.482, 1.329, 23.908], [10.294, 0.981, 19.694], [10.257, 6.382, 19.839], [6.865, 4.892, 18.103], [6.737, 0.034, 23.537], [3.239, 3.814, 22.146], [8.485, 2.698, 22.435], [8.54, 2.426, 20.306], [6.733, 3.814, 22.148], [3.238, 1.287, 21.955], [4.987, 9.384, 23.964], [1.416, 3.79, 18.774], [6.731, 6.537, 21.955], [4.992, 10.355, 20.314], [6.734, 9.065, 22.145], [8.581, 10.4, 20.052], [10.236, 6.536, 21.951], [8.485, 7.949, 22.435], [6.735, 5.282, 23.539], [1.397, 8.848, 17.913], [3.311, 7.949, 18.345], [8.452, 8.933, 18.566], [8.441, 7.661, 20.253], [5.055, 9.036, 18.808], [1.489, 4.135, 23.961], [3.238, 6.537, 21.954], [4.99, 1.327, 23.913], [8.466, 5.139, 20.121], [8.488, 6.575, 23.905], [5.147, 3.613, 18.464], [6.702, 6.218, 19.847], [10.238, 3.812, 22.146], [4.986, 7.946, 22.436], [1.488, 2.698, 22.434], [10.238, 5.283, 23.534], [5.14, 6.1, 15.862], [6.796, 1.026, 19.867], [4.933, 5.175, 19.844], [4.986, 2.696, 22.438], [6.735, 1.288, 21.953], [1.952, 4.824, 15.004], [2.751, 1.583, 14.688], [9.19, 7.891, 12.718], [4.061, 7.324, 12.151], [3.034, 2.513, 18.355], [8.331, 5.666, 15.386], [4.898, 2.978, 16.591], [6.732, 10.136, 18.356], [1.361, 0.095, 14.555], [3.142, 6.067, 16.188], [8.717, 10.491, 15.805], [1.635, 7.131, 13.222], [6.653, 3.657, 15.068], [6.974, 6.847, 16.315], [6.618, 7.591, 18.328], [0.019, 6.596, 14.814], [2.976, 3.527, 13.705], [3.474, 1.407, 16.564], [4.978, 3.611, 13.8], [2.962, 5.12, 18.109]]}, "structure_after_r2SCAN": {"cell_angstrom": [10.5, 10.5, 29.0], "elements": "O Si O Si O O O Si O O Si Si O O Si Si O Si O Si O O O O O O Si O O Si Si O Si O O O O O O O O O Si O Si Si Si Si O O O O O O O O Si Si O O O O Si Si O O Si O O O O Si O O Hf O Hf O O O O O O O Hf Hf O Hf O O O O O O O O O O O Hf O Hf O O O Hf Hf O Hf O Hf O O O O Hf O O O O O Hf Hf Hf O Hf O Hf O O O O O Hf Hf O Hf Hf Hf O Hf O Hf O O O O O O O O O In In In O La In O La In In O O", "tags": "10011010111001110001011000111001110010000001100101111000100010110011111012112111111111122212211122222221211122212221212122211111222121122221112211111111111111111111", "positions_angstrom": [[6.062, 1.321, 12.011], [8.084, 5.656, 6.459], [2.458, 1.23, 7.656], [0.702, 1.699, 11.691], [4.003, 5.765, 9.668], [4.621, 7.228, 5.364], [2.524, 3.37, 9.635], [8.967, 0.831, 7.044], [6.71, 6.801, 12.389], [5.733, 8.018, 10.217], [3.481, 4.418, 10.444], [7.81, 8.662, 6.661], [7.625, 8.585, 8.294], [8.35, 6.77, 10.387], [2.532, 6.715, 11.957], [6.557, 9.138, 9.377], [8.011, 5.58, 8.088], [2.859, 3.557, 5.626], [8.404, 7.239, 6.132], [8.292, 6.697, 11.994], [5.014, 1.647, 7.102], [10.147, 9.33, 14.284], [9.865, 2.663, 11.825], [6.356, 9.006, 6.029], [0.539, 3.223, 7.824], [4.599, 8.04, 7.828], [6.02, 2.663, 11.077], [9.338, 4.383, 9.959], [8.255, 8.357, 16.304], [5.016, 5.669, 5.778], [3.93, 6.607, 8.254], [7.31, 10.029, 10.502], [1.246, 7.394, 9.094], [2.716, 5.07, 11.758], [9.648, 1.973, 6.095], [4.716, 5.544, 7.356], [0.906, 1.012, 10.213], [10.43, 6.488, 8.812], [6.643, 5.344, 5.694], [5.637, 10.237, 8.618], [2.336, 6.854, 8.012], [2.965, 3.714, 7.238], [6.07, 1.26, 8.249], [7.353, 3.482, 11.516], [5.538, 7.807, 11.83], [10.417, 3.417, 6.305], [4.815, 8.59, 6.298], [9.64, 9.545, 12.584], [9.85, 0.458, 8.338], [9.889, 9.524, 10.894], [8.214, 10.366, 12.868], [1.985, 2.431, 12.195], [1.828, 7.232, 10.586], [3.967, 4.629, 5.032], [7.546, 1.38, 7.602], [0.984, 8.976, 8.903], [6.843, 10.404, 12.005], [3.644, 0.997, 6.513], [3.87, 9.921, 6.083], [9.304, 4.615, 6.074], [4.716, 3.596, 11.061], [1.226, 3.705, 5.323], [9.05, 5.825, 9.282], [8.914, 3.892, 11.428], [8.76, 9.914, 6.256], [3.258, 1.998, 5.267], [0.116, 10.206, 9.581], [5.803, 9.263, 12.533], [6.103, 2.211, 9.528], [8.99, 5.241, 12.412], [0.358, 0.396, 12.674], [2.073, 2.758, 8.19], [1.592, 2.028, 20.163], [3.357, 8.679, 21.992], [8.669, 3.372, 18.553], [1.599, 7.207, 16.259], [1.604, 7.565, 22.278], [10.297, 7.448, 18.218], [1.594, 7.299, 20.08], [10.015, 9.954, 17.705], [1.68, 10.071, 19.333], [8.167, 1.624, 15.476], [4.138, -0.191, 17.921], [5.092, 2.053, 20.044], [3.379, 0.72, 19.684], [3.286, 6.09, 19.644], [6.981, 2.104, 18.306], [10.355, -0.348, 23.38], [8.604, 3.749, 23.807], [5.103, 3.749, 23.814], [2.008, 9.966, 16.364], [8.606, 0.943, 23.756], [1.607, 9.003, 23.804], [5.101, 7.286, 20.169], [10.395, 2.157, 18.186], [1.607, 4.791, 20.064], [10.354, 8.679, 21.991], [8.604, 9.001, 23.806], [5.104, 6.192, 23.757], [3.356, 4.899, 23.383], [10.352, 0.902, 21.796], [3.357, -0.352, 23.383], [1.602, 6.193, 23.749], [10.36, 4.651, 18.137], [1.601, 0.945, 23.753], [10.404, 0.662, 19.546], [10.369, 6.038, 19.687], [6.971, 4.558, 17.941], [6.855, -0.35, 23.383], [3.357, 3.429, 21.992], [8.603, 2.314, 22.281], [8.676, 2.065, 20.141], [6.851, 3.43, 21.993], [3.356, 0.902, 21.801], [5.105, 9.0, 23.81], [1.534, 3.469, 18.617], [6.849, 6.153, 21.801], [5.103, 9.995, 20.175], [6.852, 8.681, 21.991], [8.696, 10.045, 19.912], [10.354, 6.151, 21.796], [8.603, 7.564, 22.28], [6.853, 4.898, 23.385], [1.497, 8.577, 17.769], [3.414, 7.64, 18.191], [8.571, 8.598, 18.436], [8.543, 7.295, 20.098], [5.169, 8.71, 18.659], [1.608, 3.751, 23.806], [3.356, 6.152, 21.799], [5.108, 0.943, 23.759], [8.574, 4.777, 19.964], [8.606, 6.19, 23.75], [5.268, 3.265, 18.339], [6.817, 5.869, 19.687], [10.356, 3.427, 21.991], [5.105, 7.562, 22.282], [1.606, 2.313, 22.279], [10.356, 4.899, 23.38], [5.188, 5.988, 15.679], [6.911, 0.674, 19.724], [5.037, 4.83, 19.675], [5.104, 2.312, 22.283], [6.853, 0.904, 21.799], [1.987, 4.675, 14.906], [2.75, 1.455, 14.63], [9.163, 7.869, 12.671], [4.048, 7.325, 12.147], [3.178, 2.215, 18.221], [8.377, 5.398, 15.257], [5.026, 2.693, 16.442], [6.847, 9.812, 18.203], [1.384, -0.042, 14.492], [3.221, 5.887, 16.091], [8.758, 10.273, 15.759], [1.62, 7.098, 13.188], [6.766, 3.412, 14.934], [7.037, 6.625, 16.142], [6.747, 7.265, 18.182], [0.074, 6.313, 14.736], [3.047, 3.381, 13.66], [3.62, 1.109, 16.42], [5.046, 3.454, 13.68], [3.041, 4.837, 17.944]]}, "run_times": ["melt and quench of 2 cells with the learned potential PET-MAD, 64 runs (164 atoms): 2,007 to 5,425 s each on 4 vCPUs (AMD EPYC, Intel Xeon).", "r²SCAN relaxation, 127 runs (164 atoms): 134 to 1,088 s each on 16 vCPUs (AMD EPYC, Intel Xeon).", "HSE06 single point, 4 runs (164 atoms): 428 to 749 s each on 16 vCPUs (AMD EPYC)."]}